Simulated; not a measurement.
{"formula": "La2Pt8As", "space_group": "Amm2", "property": "plasma frequency and Fermi velocity", "method": {"name": "r²SCAN", "program": "The DFT code and BoltzTraP2 26.3.1", "known_error": "In our tests on 28 metals, its plasma frequencies missed the measured ones by 13% in the median and were mostly too high, most of all in the magnets Fe and FeSn, at 1.7 and 2.6 times the measured."}, "notes": ["BoltzTraP2 interpolated the bands from 456 irreducible k-points. The sums over the Fermi surface are at 300 K, without spin–orbit coupling. The plasma frequency is Drude's, unscreened. All electrons are taken to have one mean free path λ, which isn't calculated. Correlations that make electrons heavier are left out."], "values": {"plasma_frequency_eV": 3.26, "rms_fermi_velocity_1e5_m_per_s": 4.37, "resistivity_times_mean_free_path_1e-16_ohm_m2": 21.4, "lowest_plasma_frequency_eV": 2.67, "highest_plasma_frequency_eV": 3.78, "resistivity_times_mean_free_path_along_best_axis_1e-16_ohm_m2": 16.3, "resistivity_times_mean_free_path_along_worst_axis_1e-16_ohm_m2": 29.7}, "structure": {"cell": {"a": 4.289, "b": 17.724, "c": 5.511}, "sites": [["La", "4d", 0, 0.1253, 0], ["Pt", "2a", 0, 0, 0.487], ["Pt", "2b", 0.5, 0, 0.149], ["Pt", "4d", 0, 0.2024, 0.4951], ["Pt", "4e", 0.5, 0.1132, 0.4922], ["Pt", "4e", 0.5, 0.2484, 0.24], ["As", "2b", 0.5, 0, 0.7282]], "relaxed_in": "r²SCAN", "starting_structure": "a calculated one, made by putting other elements into a structure from the Materials Project or the Crystallography Open Database and relaxing it with the learned potential PET-OMat"}, "ground_state": {"method": "r²SCAN", "program": "dft", "energy_above_hull_meV_per_atom": 0, "magnetic_order": "none"}, "notes_on_the_results": {"notes": ["The plasma frequency is 3.78 eV along a, 3.23 along c and 2.67 along b, with a root mean square of 3.26. On their own k-mesh, these sums have 0.41 states per eV and atom at the Fermi level.", "The resistivity times λ is 16.3 × 10⁻¹⁶ Ω m² along a, 22.3 along c and 29.7 along b, with a harmonic mean of 21.4."]}, "run_times": {"this_property": ["r²SCAN single point with band energies, 5 runs (11 atoms, 240 k-points): from 14 s (bands at 79 k-points) to 41 s (bands at 320 k-points) on 16 vCPUs (AMD EPYC), summing to 2.5 min.", "BoltzTraP2, band interpolation and Boltzmann transport, 3 runs (11 atoms, 6 bands): from 3 s (79 irreducible k-points) to 5 s (456 irreducible k-points) on 4 vCPUs (AMD EPYC), summing to 12 s.", "Together these used 41 vCPU-minutes."]}}